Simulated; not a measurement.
{"formula": "Ca3Ga11", "space_group": "Immm", "property": "optical response and colour of a metal", "method": {"name": "r²SCAN", "program": "dft", "known_error": "In our tests on 21 metals, its reflectance near 633 nm missed the measured one by 4 percentage points in the median, but by 19 to 28 in copper, TiN and AuAl₂, and in an earlier test by 38 in VN."}, "notes": ["The spectrum is that of independent particles, without local fields or spin–orbit coupling. The free electrons' damping isn't calculated, but taken as 0.1 eV. The transitions between bands are smeared by 0.1 eV, and their lifetimes, which would smooth peaks and dips, are left out.", "A reflectance is a flat surface's at normal incidence, and the colour is that of its mirror reflection in daylight. They and ε are means over polarisations. The film is free-standing and has that mean ε, and the sunlight is AM1.5G. The sphere is far smaller than the wavelength, and a value for a range is a mean over photon energy. The dip is the lowest clear local minimum from 390 to 750 nm, and its place is only rough.", "The lowest plasmon is taken as the first energy at which ε₁ rises through zero with an ε₂ under 2, or under 5 if that zero is sharp. The strongest peak of energy loss can lie far higher. Over 8 eV ε₁ often grazes zero, so the plasmon can be many eV wide, and another zero could have counted. Its energy hasn't been tested against measurement."], "values": {"unscreened_plasma_energy_of_free_electrons_eV": 5.26, "least_unscreened_plasma_energy_over_polarisations_eV": 4.37, "polarisation_of_plasmon_and_onset": "along c", "lowest_plasmon_eV": 13.41, "interband_onset_eV": null, "reflectance_percent": {"450 nm": 67, "550 nm": 63, "633 nm": 63, "650 nm": 63}, "permittivity_at_633_nm": {"ε1": -5.8, "ε2": 28}, "dip_in_reflectance": {"wavelength_nm": 740, "reflectance_percent": 62}, "interband_ε2": {"0.5 eV": 95, "0.75 eV": 57, "1 eV": 39, "1.25 eV": 30, "1.5 eV": 27, "2 eV": 28, "3 eV": 18, "5 eV": 5.1}, "plasmonic_quality_−ε1/ε2_at_633_nm": 0.2, "colour_CIELAB": {"L*": 84, "a*": 0, "b*": -2, "C*": 2}, "sunlight_absorbed_by_an_opaque_piece_percent": 31, "daylight_through_a_10_nm_film_percent": 15, "width_of_hyperbolic_range_eV": 0.0, "absorption_of_a_small_sphere_in_water_um2_per_um3": {"400 to 700 nm": 10, "700 to 1350 nm": 4.2}, "mean_interband_ε2_from_800_to_2500_nm": 45}, "structure": {"cell": {"a": 4.319, "b": 9.914, "c": 12.84}, "sites": [["Ca", "2a", 0, 0, 0], ["Ca", "4i", 0, 0, 0.3161], ["Ga", "2d", 0.5, 0, 0.5], ["Ga", "4h", 0, 0.2076, 0.5], ["Ga", "8l", 0, 0.2735, 0.1493], ["Ga", "8l", 0, 0.3728, 0.34]], "relaxed_in": "r²SCAN", "starting_structure": "a calculated one from the Alexandria database"}, "ground_state": {"method": "r²SCAN", "program": "dft", "energy_above_hull_meV_per_atom": 48, "magnetic_order": "none"}, "notes_on_the_results": {"notes": ["The free electrons' plasma energy is 5.26 eV (5.5 along a, 4.4 along b and 5.8 along c). The plasmon is given for light polarised along c, where the crystal conducts best. With the transitions between bands, the lowest plasmon lies at 13.41 eV, where that polarisation's ε₁ rises through zero and ε₂, with the free electrons' part, is 0.15.", "For light polarised along c, the ε₂ of the transitions between bands is already over 1 at 0.3 eV, the lowest energy that is looked at, so no onset is given. A clear window, in which it stays under 1 just above the plasmon, is looked for only where the plasmon lies under 5 eV.", "At 633 nm, depending on the polarisation, it reflects 63% along a, 60% along b and 66% along c, a contrast of 6 points.", "The absorption of a small sphere of it in water has no strong, clear peak between 0.5 and 5 eV, but rises to 80 μm² per μm³ by 5 eV. The sphere's plasmon needs ε₁ near −3.5 and a small ε₂."]}, "run_times": {"this_property": ["r²SCAN single point with independent-particle optics (14 atoms, 288 k-points, 144-point k-mesh for the optics, 183 bands, k·p interpolation between the k-points): 53 s on 16 vCPUs (AMD EPYC)."]}}